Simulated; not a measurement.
{"formula": "Cs2CuF4", "space_group": "I4/mmm", "property": "band gap", "method": {"name": "HSE06, without phonons or spin–orbit coupling", "program": "dft", "known_error": "In our tests on 44 magnetic insulators of 3d metals, HSE06 missed the measured gap, mostly an edge of absorption, by 0.7 eV on average, and was usually too wide."}, "notes": ["The least direct gap is taken within one spin.", "Excitations within a partly filled d shell can absorb light far below this gap.", "Coordinates of k are in the reciprocal axes of the conventional cell.", "The remaining notes are on the crystal's structure and ground state.", "r²SCAN can choose the wrong magnetic order, or give one to a crystal that really has none."], "caution": "The crystal's structure or ground state is in some doubt; see the notes after the results.", "structure": {"cell": {"a": 6.597, "c": 7.847}, "sites": [["Cs", "4d", 0, 0.5, 0.25], ["Cu", "2a", 0, 0, 0], ["F", "8h", 0.2007, 0.2007, 0]], "relaxed_in": "r²SCAN", "starting_structure": "a calculated one from the Alexandria database"}, "values": {"band_gap_eV": 5.13, "gap_type": "between opposite spins", "valence_top_at": "zone-boundary point k = (0, 0, 1)", "conduction_bottom_at": "zone-boundary point k = (0.5, 0.5, 0)", "least_direct_gap_eV": 5.97, "least_direct_gap_at": "Γ", "sizes_of_the_largest_moments_within_atomic_spheres_μB": {"Cu": 0.78}}, "ground_state": {"method": "r²SCAN", "program": "dft", "energy_above_hull_meV_per_atom": 47, "band_gap_eV": 2.33, "magnetic_order": "ferromagnetic", "kind_of_order_is_decided_in_this_method": false}, "notes_on_the_results": {"notes": ["The valence top is in the majority spin, and the conduction bottom in the other.", "The remaining notes are on the crystal's structure and ground state.", "The crystal lies 47 meV per atom above another structure of this formula, one built by analogy in space group Cmce.", "The magnetic order is undecided, since the lowest states are too close to rank with confidence.", "The gap depends on the order: in r²SCAN and on the same k-points, another state, with opposed spins and no net moment, has a gap that is 0.10 eV wider."]}, "run_times": {"this_property": ["HSE06 single point with band energies (7 atoms, 75 k-points, bands at 4 k-points, spin-polarised): 27 s on 16 vCPUs (Intel Xeon)."]}}